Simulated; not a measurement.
{"fragment": "CCHC", "formula": "C3H", "face": "Ni(111)", "about": "Part of a network of reactions for the thermal atomic layer deposition of Ni on itself. The slab was cut from the crystal at rev-vdW-DF2's lattice (a = 3.497 Å), and is 6.1 Å thick, with its lowest 50% of atoms held. It's a magnet in rev-vdW-DF2, with up to 0.7 μB on an atom, and the learned potentials that proposed its structures take no spin. In rev-vdW-DF2's tests of this slab with Cl, CO and an adatom, a finer k-mesh than the energies' moved an energy of adsorption by up to 0.01 eV (0.8%), a wider cell (where the site was the same) by 0.007 eV (0.4%), and more held layers by 0.01 eV (0.6%), where the percentages are of those energies' mean size. r²SCAN+rVV10 makes the clean slab a stronger magnet than rev-vdW-DF2 does (0.81 μB an atom against 0.65), and can stand apart on it: counted from CH₄ and H₂, it puts a C atom 0.48 eV higher, against at most 0.13 on the pure metals without spin.", "method": "Plane-wave PAW DFT. rev-vdW-DF2 made the structures and vibrations, from starts that learned potentials proposed, and r²SCAN+rVV10, optB88-vdW and RPBE are single points on those structures. optB88-vdW is close kin to rev-vdW-DF2, so their agreement shows little, and RPBE has no dispersion, so it binds large fragments too weakly. A star marks what is adsorbed. Each fragment is alone in its cell on a clean face, where a film that grows is crowded and rough. Energies are electronic, with no zero-point energy unless they say so. The slab is Ni64, with its lowest 32 atoms held, in a cell of 0.85 nm² by 22.5 Å, with a dipole correction. Its k-mesh is 2×2 shifted for structures and 3×3 shifted for energies, which are extrapolated from a Gaussian smearing of 0.2 eV. Each energy had a search for lower electronic states. rev-vdW-DF2's also tested for a magnet, and the other methods have spin only where it found one. Free molecules and solids were relaxed in rev-vdW-DF2 too, in cells and meshes of their own, and each method has one cutoff for them and the slab. Atoms count as bonded within 1.22 times the sum of their covalent radii plus 0.1 Å, and hollows of different stacking aren't told apart. Wavenumbers are with the slab held still, so by the reduced mass the stretch of a bond to one of its atoms is too low, by up to about half where that atom is much the lighter.", "search": "The learned potential PET-MAD relaxed 112 starts, which were made by docking it at random sites. It then tried 64 changes to the lowest. Another learned potential relaxed 144 more starts. DFT relaxed 3 of the proposed structures.", "known_errors": ["Against 9 binding energies of H, O and small molecules on Ru, Rh and Ir, derived from measurements, the mean absolute error was 0.33 eV (29% of the mean size) in rev-vdW-DF2, 0.49 (43%) in r²SCAN+rVV10, 0.33 (29%) in optB88-vdW and 0.29 (25%) in RPBE. In rev-vdW-DF2, all of them were too strong. RPBE's error is mostly that of NH₃ and two alkanes, which it binds too weakly or not at all. In rev-vdW-DF2, 7 differences between them of over 0.2 eV (0.61 on average) were 25% off, and 100% had the right sign. So rev-vdW-DF2 missed our pass mark (0.2 eV and 25%, with differences under 50% off and 85% right in sign). Trends between faces are barely tested. No measured case had a halogen, a precursor or a large ligand, or was on Mo or a compound.", "A random 75 early fragments were searched again, about three times as hard and from another seed. In rev-vdW-DF2 that found a state over 0.1 eV lower (3% of a mean formation energy) in 6 of them, by at most 0.8 eV. The larger ones among them had had about 50 to 65 starts on PET-MAD, where later ones have 112."], "first_starts_that_became_something_else_on_PET-MAD": {"CHCC*": 5}, "formation_energy_eV": {"reaction": "3 CH4(g) → CCHC* + 5.5 H2(g)", "rev-vdW-DF2": 4.27, "r²SCAN+rVV10": 4.84, "optB88-vdW": 4.36, "RPBE": 5.37, "range": "1.10 eV, 23% of their mean size (0.57 eV without RPBE)", "signs": "agree"}, "in_rev-vdW-DF2": {"bonded": "C to 3 Ni (×2); C to 1 Ni", "bonds_to_the_slab_Å": {"C1–Ni(s)": [1.84, 1.86, 1.94], "C2–Ni(s)": [2.07], "C4–Ni(s)": [1.84, 1.86, 1.94]}, "own_bonds_Å": {"C1–C2": 1.43, "C2–H3": 1.1, "C2–C4": 1.43}, "bader_charge_e": -0.81, "bader_charges_e": {"C1": -0.42, "C2": -0.05, "H3": 0.09, "C4": -0.42}, "work_function_eV": {"clean": 5.33, "with_it": 5.06}, "d_band_centre_of_the_bonded_atoms_when_clean_eV": -1.46, "moment_of_the_cell_μB": {"clean": 41.45, "with_it": 39.03}, "largest_move_of_a_slab_atom_Å": 0.17, "wavenumbers_cm-1": "267 313 409 440 477 489 589 804 1063 1181 1186 3032", "poses_and_their_eV_above_it_on_the_structures_mesh": [["C to 3 Ni (×2); C to 1 Ni", 0.0], ["C to 3 Ni (×2); C to 1 Ni", 0.05]], "structure_Å": "C1 0.00 0.00 1.24; C2 -0.90 0.82 1.98; H3 -1.48 0.49 2.85; C4 -1.17 2.02 1.24; Ni(s) 1.27 0.63 0.06; Ni(s) 0.01 -1.52 0.16; Ni(s) -1.36 0.57 -0.02; Ni(s) 0.00 2.81 0.06; Ni(s) -2.48 2.80 0.17"}, "run_times": ["a search for a fragment's poses with the learned potential PET-MAD (68 atoms): 282 s on 16 vCPUs (AMD EPYC).", "relaxations with a learned potential, and not DFT (68 atoms): 5 s on one shared H100.", "rev-vdW-DF2 relaxation of a slab, 4 runs (64 to 68 atoms): 78 to 582 s each on 16 vCPUs (AMD EPYC, Intel Xeon).", "rev-vdW-DF2 single point on a slab, with a search for lower electronic states, 3 runs (64 to 68 atoms): 145 to 190 s each on 16 vCPUs (AMD EPYC, Intel Xeon).", "r²SCAN+rVV10 single point on a slab, with a search for lower electronic states, 2 runs (64 to 68 atoms): 550 to 1,061 s each on 16 vCPUs (Intel Xeon).", "optB88-vdW single point on a slab, with a search for lower electronic states, 2 runs (64 to 68 atoms): 158 to 172 s each on 16 vCPUs (AMD EPYC).", "RPBE single point on a slab, with a search for lower electronic states, 2 runs (64 to 68 atoms): 168 to 316 s each on 16 vCPUs (Intel Xeon).", "rev-vdW-DF2 force constants of an adsorbate by finite differences in the DFT code (68 atoms): 856 s on 16 vCPUs (Intel Xeon)."]}